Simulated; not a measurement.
{"formula": "Ca3BN3", "space_group": "P4/mmm", "property": "point defect", "of": {"defect": "B vacancy"}, "method": {"name": "r²SCAN supercell at one k-point, searched from several starting structures in PBEsol, corrected for its size, and set against HSE06's band edges", "program": "VASP 6.6.1, with our DFT code for the band edges and the permittivity, our DFT code for the search for higher spins, and pydefect 0.10.1 for the correction", "known_error": "This sort of defect wasn't checked systematically, but donors' levels deeper than 0.1 eV were 0.4 eV from measured ones on average, and anion vacancies' 0.6 eV, and localised holes were up to 0.8 eV too deep; formation energies were 0.5 eV off for Schottky and Frenkel pairs, nearly all in halides, and a like calculation of neutral oxygen vacancies was 0.8 eV off."}, "notes": ["Charges from +1 to −3 were calculated, in a supercell of 56 atoms whose images lie 10.0 Å apart. There, at one mean-value k-point, away from Γ, VASP relaxed 20 defect structures with PBEsol, and then, with r²SCAN, the best at each charge that the defect held. A relaxation stops, often at its first step in the second functional, once it is predicted to gain under 4 meV more in the first or 8 meV in the second, and that gain is counted. One that runs out of steps may have up to 50 meV left. The size correction (after Kumagai and Oba) uses a static permittivity of 14.7 to 16.2 by axis.", "At a charge of −1 or above, the vacancy's holes can bond the anions around it in many ways. So further starting structures brought those anions together, or moved one towards the empty site. The most promising new structures, if any, were also relaxed in r²SCAN, and count where it finds them clearly lower. A still lower one isn't ruled out.", "N₂ is taken as no richer than at 1000 K and 1 bar, and all else is at 0 K."], "caution": "Some of these results are doubtful; see the notes after them.", "structure": {"cell": {"a": 3.548, "c": 8.108}, "sites": [["Ca", "1a", 0, 0, 0], ["Ca", "2h", 0.5, 0.5, 0.2771], ["B", "1b", 0, 0, 0.5], ["N", "1c", 0.5, 0.5, 0], ["N", "2g", 0, 0, 0.334]], "relaxed_in": "r²SCAN", "starting_structure": "a measured one from the Crystallography Open Database"}, "values": {"host_band_gap_eV": 1.33, "stable_charges": null, "transition_levels": [{"charges": "+1/0", "above_valence_band_eV": 0.66, "below_conduction_band_eV": 0.66}, {"charges": "0/-1", "above_valence_band_eV": null, "below_conduction_band_eV": null}, {"charges": "-1/-2", "above_valence_band_eV": null, "below_conduction_band_eV": null}, {"charges": "-2/-3", "above_valence_band_eV": 1.16, "below_conduction_band_eV": 0.17, "kind": "hole localised at the defect"}], "formation_energy_with_fermi_level_at_valence_band_top_eV": {"+1": 1.63, "0": 2.3, "-1": null, "-2": 3.78, "-3": 4.95}, "formation_energy_with_fermi_level_in_mid_gap_eV": null, "growth_for_these_energies": {"favours_the_defect": "most", "chemical_potentials_from_elements_at_0_K_eV": {"B": -3.09}, "in_equilibrium_with": ["N₂ gas at 1000 K and 1 bar", "solid Ca₃N₂ from the Materials Project"]}, "opposite_growth": {"chemical_potentials_from_elements_at_0_K_eV": {"B": -0.61}, "in_equilibrium_with": ["elemental Ca", "solid Ca₃B₂N₄ from the Materials Project"], "adds_to_formation_energy_eV": 2.47}, "unpaired_electrons": {"+1": 2, "0": 1, "-1": 0, "-2": 1, "-3": 0}, "capture_of_a_carrier": {"charge_before": 1, "captures": "electron", "zero_phonon_line_eV": 0.66, "relaxation_energy_eV": 0.75, "mean_phonon_energy_meV": 78, "huang_rhys_factor": 9.7, "classical_barrier_to_nonradiative_capture_eV": 0.0, "emission_peak_if_radiative_eV": null, "emission_width_at_300_K_eV": null}}, "ground_state": {"method": "r²SCAN", "program": "our DFT code", "energy_above_hull_meV_per_atom": 0, "magnetic_order": "none"}, "notes_on_the_results": {"notes": ["Aligned by the mean electrostatic potential, HSE06's valence-band top lies 0.38 eV below r²SCAN's, and its conduction-band bottom 0.08 eV above r²SCAN's, whose gap is 0.87 eV with the supercell's settings. Unless it is said below, a deep level stays put while those edges move, so its depth changes by that edge's shift.", "The charges' crossing (0/−3) lies 0.88 eV above the valence-band top. At the level (−2/−3) the hole is localised on a pair of N that were 3.59 Å apart. Its energy is taken from the orbital that it empties, in the distorted cell with that orbital filled, since r²SCAN would spread it out, and moves with the valence-band top from r²SCAN to HSE06.", "At a charge of −3, its 2 nearest N (at first 1.35 Å away) move about 0.45 Å outwards. At a charge of 0, with one unpaired electron and 86% of the atoms' spin on two N, one N atom nearby moves 1.5 Å, into the empty site, and then has 1 N at 1.35 Å. At a charge of +1, with two unpaired electrons and 87% of the atoms' spin on two N, one N atom nearby moves 1.0 Å towards the site, and then has 1 N at 1.29 Å, while one other N atom moves 0.6 Å towards the site. At a charge of −2 the defect has the localised hole. It is shared by two N, which close from 3.59 to 3.36 Å and hold 37% of its orbital each.", "Where a closed shell's last filled and first empty orbitals lay close in energy and were at least partly localised, our DFT code relaxed it in r²SCAN both without spin and as a triplet. For the charge of +1, where they lay 0.11 eV apart, the triplet was then relaxed in VASP too, and there it lies 0.62 eV lower than the closed shell, and so takes its place. No state with opposed spins and no net moment was sought.", "At a charge of +1 the defect can capture an electron from the conduction-band bottom, which frees 0.66 eV. The atoms then move, and give 0.75 eV to phonons, which is more than that, so it gives off no light. Of that relaxation, 0.30 eV is the correction for the cell's size, mostly for the ions' polarisation beyond it. The motion and its forces are only those within the cell. By the forces that set off that motion, the phonons' mean energy is 78 meV, and so the Huang–Rhys factor is 9.7. The two states' parabolas cross 0.00 eV up, which is the classical barrier to capture without light. Any error in HSE06's gap passes into these energies. Stiff modes rule the phonons' mean energy, so the Huang–Rhys factor is a lower bound. In our tests in GaN, this method's emission peaks were 0.15 to 0.9 eV too low.", "The closed shell at a charge of −1 came out unstable beside a stable open one, from whose structure it wasn't started. So a lower form or spin of it may have been missed, and its energy and levels aren't settled. That charge may be the lowest in mid-gap, so the energy there isn't settled.", "These numbers aren't settled, and are only for information. The charges that came out stable are +1, 0, −2 and −3. With the Fermi level at the valence-band top, the formation energy came out at 3.38 eV at a charge of −1. Counted from the valence-band top, the runs put the level (0/−2) at 0.74 eV. In mid-gap the formation energy came out at 2.30 eV.", "The size correction reaches 1.6 eV, so the energy at a charge of −3 is less sure. Its structure at a charge of −1 isn't described here, and may differ by bonds that are broken or made. Each charge's spin was chosen at a k-point that splits degenerate levels, and in PBEsol unless another came close there or a triplet was run as above, so a higher one may be the true one. Only the nearest neighbours are listed, so longer bonds may be left out.", "The remaining notes are on the crystal's structure and ground state.", "At its size, the gap in r²SCAN is typically 20 to 40% too narrow, by our tests, and can be under half the real one."]}, "run_times": {"this_property": ["Our DFT code, r²SCAN single point (7 atoms, 100 k-points): 6 s on 4 vCPUs (AMD EPYC).", "Our DFT code, HSE06 single point (7 atoms, 144 k-points): 15 s on 16 vCPUs (AMD EPYC).", "Our DFT code, r²SCAN single point with band energies (7 atoms, 216 k-points, bands at 4 k-points): 6 s on 4 vCPUs (AMD EPYC).", "Our DFT code, r²SCAN DFPT Γ-point phonons, permittivity and Born charges with their ground state (7 atoms, 216 k-points, further k-points of its own for the field's response): 26 s on 16 vCPUs (AMD EPYC).", "pydefect, finite-size charge corrections, 26 runs: 2 to 4 s each on 4 vCPUs, summing to 66 s.", "Our DFT code, r²SCAN relaxation of a supercell's atoms, to compare its spins, 2 runs (55 atoms, 1 k-point): 44 s (2 steps) and 3.5 min (spin-polarised, 7 steps) on 4 vCPUs (Intel Xeon).", "Its runs, timed or not, include those on the perfect crystal, and any on an element, but not those behind its hull of competing phases."]}}